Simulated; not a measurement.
{"formula": "La(CO3)F", "space_group": "P-62m", "property": "orbital make-up of the electronic states", "method": {"name": "r²SCAN, with Löwdin's projections of the states", "program": "our DFT code", "known_error": "In our tests on 61 crystals, our DFT code and VASP agreed within 0.05 eV on a centre and 1 point on a share nine times in ten, but another choice of orbitals often changes a share by 10 to 60% of itself, and typically moves a centre by 0.1 eV, or by 0.3 for an early metal's d and 0.7 for a metal's p."}, "notes": ["Our DFT code projects the states on free atoms' orbitals, made orthogonal by Löwdin's method, and our own script averages over energy, so counts and shares are approximate.", "A shell's centre is the mean energy of the middle 80% of its filled states, over all its element's atoms, and its marks are the means around their 10% and 90% points. Its count includes its share of the bonds, so a formally empty shell has one too.", "What a shell has below the lowest energy that is counted, as in the 2s bands of N, O and F, is left out, so its count can be short.", "Energies are from the valence-band top, and states are counted down to −12 eV. A shell may have gaps between its marks, so its centre is a mean and needn't be a level. Weight in a distant band can pull a mark far out, and the centre too.", "The shares of the highest filled and the lowest empty state are means over any states that are degenerate with them. Those within 0.3 eV can differ, since a flatter band nearby can outweigh that state.", "The rest of the states lies in shells that aren't named, such as most elements' outer s, or in no orbital, as between the atoms. Most metals' empty p shells aren't projected on, so their neighbours' counts and shares take in part of that weight.", "The d shell of La is wide enough to take in part of the neighbours' states, so its weight in the filled states can be too high.", "The f shell of La is empty in the free atom, so its count is mixed in from other states, and its weight in the filled states depends much on the projection.", "r²SCAN puts the empty f levels of La too low, so their share of the lowest empty states can be too high.", "The remaining notes are on the crystal's structure and ground state.", "The gap in r²SCAN is typically 20 to 30% too narrow, by our tests."], "values": {"filled_shells": {"La 5d": {"electrons_per_atom": 1.0, "centre_eV": -4.02, "lower_mark_eV": -7.0, "upper_mark_eV": -1.3}, "La 4f": {"electrons_per_atom": 0.2, "centre_eV": -2.9, "lower_mark_eV": -5.8, "upper_mark_eV": -0.4}, "C 2p": {"electrons_per_atom": 1.4, "centre_eV": -5.89, "lower_mark_eV": -6.6, "upper_mark_eV": -5.1}, "O 2p": {"electrons_per_atom": 4.7, "centre_eV": -3.02, "lower_mark_eV": -6.9, "upper_mark_eV": -0.7}, "F 2p": {"electrons_per_atom": 5.4, "centre_eV": -3.82, "lower_mark_eV": -4.4, "upper_mark_eV": -3.0}}, "shares_within_0.3_eV_of_the_valence_band_top_percent": {"O 2p": 94, "La 4f": 2, "F 2p": 2, "La 5d": 1, "the rest": 1}, "shares_within_0.3_eV_of_the_conduction_band_bottom_percent": {"La 4f": 97, "La 5d": 1, "C 2p": 1, "O 2p": 1}, "shares_of_the_highest_filled_state_percent": {"O 2p": 94, "F 2p": 3, "La 4f": 2, "La 5d": 1, "the rest": 1}, "shares_of_the_lowest_empty_state_percent": {"La 4f": 93, "C 2p": 3, "La 5d": 2, "O 2p": 1, "the rest": 1}}, "structure": {"cell": {"a": 7.255, "c": 4.922}, "sites": [["La", "3f", 0.3272, 0, 0], ["C", "3g", 0.6014, 0, 0.5], ["O", "3g", 0.423, 0, 0.5], ["O", "6i", 0.6851, 0, 0.2714], ["F", "1a", 0, 0, 0], ["F", "2c", "1/3", "2/3", 0]], "relaxed_in": "r²SCAN", "starting_structure": "a calculated one from the Materials Project"}, "ground_state": {"method": "r²SCAN", "program": "our DFT code", "energy_above_hull_meV_per_atom": 0, "magnetic_order": "none"}, "run_times": {"this_property": ["Our DFT code, r²SCAN single point with density of states (18 atoms, 80 k-points, 891-point k-mesh for the density of states): 22 s on 16 vCPUs (AMD EPYC)."]}}